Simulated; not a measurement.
{"formula": "PuCl2F2", "space_group": "Cmmm", "property": "magnetic ground state among collinear orders", "method": {"name": "r²SCAN+rVV10", "program": "dft", "known_error": "On compounds of Ce, Yb and the actinides in our tests, it told rightly whether a magnet has a net moment or is an antiferromagnet in 29 of 41, and gave moments to 30 of 43 that have no magnetic order."}, "notes": ["The moments are spins alone, and a site's is that within a sphere whose radius is about 0.4 of its atom's shortest bond.", "The values with spin–orbit coupling rest on a further run, with no atom moved and the spins started along c. All the others leave it out. A small change in an actinide's spin doesn't show that the coupling matters little.", "A partly filled 5f shell has several states in r²SCAN, and a calculation can end in one that is up to 0.1 eV per atom above the lowest, with another gap and another ranking of the magnetic orders.", "The moments on plutonium are the spins alone, without the orbital moment, which opposes the spin and is usually as large or larger. The real moments on plutonium, and their order, may be quite different, or they may vanish.", "r²SCAN puts the filled 5f levels of plutonium too high and the empty ones too low, so the real gap may be much wider than r²SCAN's, as it was by 1.5 to 2 eV in our tests of three dioxides.", "With spin–orbit coupling a gap in r²SCAN+rVV10 is usually too narrow, so it needn't be nearer the real one than the gap without."], "caution": "Some of these results are doubtful; see the notes after them.", "values": {"magnetic_order": "ferromagnetic", "kind_of_order_is_decided_in_this_method": false, "net_moment_μB_per_formula_unit": 4.0, "magnetisation_T": 0.43, "site_moments_μB": {"Pu": 3.42, "Cl": -0.04, "F": -0.04}, "with_spin_orbit": {"sizes_of_spin_moments_μB": {"Pu": 3.25}, "net_spin_moment_μB_per_formula_unit": 3.85}, "without_it_on_the_same_k_points": {"sizes_of_spin_moments_μB": {"Pu": 3.42}, "net_spin_moment_μB_per_formula_unit": 4.0}, "list_of_orders": [{"order": "spins opposed in none of the Pu–Pu pairs at 4.23 Å, half at 5.06 Å and all at 6.69 Å", "energy_meV_per_magnetic_atom": -0.1}, {"order": "spins opposed in none of the Pu–Pu pairs at 4.23 Å, 1/4 at 5.06 Å and half at 6.69 Å", "energy_meV_per_magnetic_atom": 0.0}, {"order": "parallel spins", "energy_meV_per_magnetic_atom": 0}, {"order": "spins opposed in none of the Pu–Pu pairs at 4.23 Å, 3/4 at 5.06 Å and half at 6.69 Å", "energy_meV_per_magnetic_atom": 0.1}, {"order": "spins opposed in all of the Pu–Pu pairs at 4.23 Å, half at 5.06 Å and all at 6.69 Å", "energy_meV_per_magnetic_atom": 2.8}]}, "structure": {"cell": {"a": 6.686, "b": 7.609, "c": 4.234}, "sites": [["Pu", "2a", 0, 0, 0], ["Cl", "4h", 0.2481, 0, 0.5], ["F", "4i", 0, 0.267, 0]], "relaxed_in": "r²SCAN+rVV10", "starting_structure": "a calculated one from the Alexandria database"}, "ground_state": {"method": "r²SCAN+rVV10", "program": "dft", "energy_above_hull_meV_per_atom": 150}, "notes_on_the_results": {"notes": ["By their coarse meshes of k-points, the list's energies can be several meV off.", "The crystal's relaxation began in space group C2/m with 5 atoms in the primitive cell, and ended within 0.03 Å of the higher symmetry of space group Cmmm.", "The magnetic order is undecided, since the lowest states are too close to rank with confidence. One of them has opposed spins and no net moment, and the values are for another.", "No state is clearly lower than this one, of those found from 14 collinear starts. The list's distances and energies, per Pu, are from rougher runs with fewer k-points, on the structure relaxed from parallel spins. With the two compared states relaxed and with the full k-points, the best other state lies 0.1 meV per Pu lower. That is so slight that parallel spins are shown by convention. The gap depends on the order: in r²SCAN+rVV10 and on the same k-points, another state, with opposed spins and no net moment, has a gap that is 0.06 eV wider. The list leaves out further states, from +0.1 up."]}}